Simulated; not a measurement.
{"formula": "La2Zn3Al5", "space_group": "P-4m2", "property": "Bader charges", "method": {"name": "r²SCAN, with Bader's analysis of the density", "program": "our DFT code", "known_error": "In our tests on over 100 crystals, our DFT code's and VASP's mean charges of an element differed by 0.01 e in the median, and by about 0.3 e at most, in perchlorates, where our DFT code's match a calculation with all the electrons."}, "notes": ["Sites are numbered by element in the order of the structure's list, and are given only where an element's atoms differ by 0.05 e or more.", "A Bader charge is not an oxidation state: in a salt it's usually smaller, and in an alloy it also counts how the atoms share the space.", "Our own script averages the atoms' charges, and gives any maximum of the density on a bond between two like atoms of a non-metal or metalloid to those atoms.", "Electrons between the atoms, as in an electride, count as an atom's unless the density has a maximum there."], "values": {"mean_charges_e": {"La": 1.37, "Zn": -0.92, "Al": 0.0}, "charges_of_unlike_sites_e": {"Zn1": -0.27, "Zn2": -1.24, "Al1": 0.78, "Al2": -0.17, "Al3": -0.17, "Al4": -0.21}, "mean_basin_volumes_Å3": {"La": 23.4, "Zn": 21.1, "Al": 18.3}}, "structure": {"cell": {"a": 4.332, "c": 10.756}, "sites": [["La", "2g", 0, 0.5, 0.2484], ["Zn", "1a", 0, 0, 0], ["Zn", "2g", 0, 0.5, 0.8747], ["Al", "1b", 0.5, 0.5, 0], ["Al", "1c", 0.5, 0.5, 0.5], ["Al", "1d", 0, 0, 0.5], ["Al", "2g", 0, 0.5, 0.6441]], "relaxed_in": "r²SCAN", "starting_structure": "a calculated one from the Alexandria database"}, "ground_state": {"method": "r²SCAN", "program": "our DFT code", "energy_above_hull_meV_per_atom": 33, "magnetic_order": "none"}, "notes_on_the_results": {"notes": ["The remaining notes are on the crystal's structure and ground state.", "Another structure of this formula, one from Alexandria in space group Ibam, lies 31 meV per atom below the crystal."]}, "run_times": {"this_property": ["Our DFT code, r²SCAN single point with Bader charges (10 atoms, 432 k-points): 28 s on 4 vCPUs (AMD EPYC)."]}}